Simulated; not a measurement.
{"formula": "Sn2VF6", "space_group": "C2/c", "property": "orbital make-up of the electronic states", "method": {"name": "r²SCAN+U (U = 1 eV on V), with Löwdin's projections of the states", "program": "our DFT code", "known_error": "In our tests on eleven compounds of Cr to Ni, VASP's U, which acts on other orbitals than our DFT code's, gave the d states 1 to 9 points more of the valence edge, in one made the lowest empty state another band's, and moved the d states' centre up by up to 0.4 eV and the anion's p down by up to 0.6 in the five where those were compared, while another choice of orbitals often changes a share by 10 to 60% of itself."}, "notes": ["Our DFT code projects the states on free atoms' orbitals, made orthogonal by Löwdin's method, and our own script averages over energy, so counts and shares are approximate.", "A shell's centre is the mean energy of the middle 80% of its filled states, over all its element's atoms, and its marks are the means around their 10% and 90% points. Its count includes its share of the bonds, so a formally empty shell has one too.", "What a shell has below the lowest energy that is counted, as in the 2s bands of N, O and F, is left out, so its count can be short.", "Energies are from the valence-band top, and states are counted down to −12 eV, or −17 for Sn 5s. A shell may have gaps between its marks, so its centre is a mean and needn't be a level. Weight in a distant band can pull a mark far out, and the centre too.", "The U lowers the filled states of the shell that it acts on and raises the empty ones, so these figures depend on its size.", "The shares of the highest filled and the lowest empty state are means over any states that are degenerate with them. Those within 0.3 eV can differ, since a flatter band nearby can outweigh that state.", "The rest of the states lies in shells that aren't named, such as most elements' outer s, or in no orbital, as between the atoms. Most metals' empty p shells aren't projected on, so their neighbours' counts and shares take in part of that weight.", "These states are calculated without spin–orbit coupling, which would split Sn 5p.", "The remaining notes are on the crystal's structure and ground state.", "In our tests on five chlorides and bromides, the gap in r²SCAN with a U was up to 1.5 eV too narrow. We have tested no fluoride, whose gap may be several eV too narrow.", "r²SCAN+U can choose the wrong magnetic order, or give one to a crystal that really has none."], "caution": "The crystal's structure or ground state is in some doubt; see the notes after the results.", "values": {"filled_shells": {"Sn 5s": {"electrons_per_atom": 1.7, "centre_eV": -5.14, "lower_mark_eV": -9.1, "upper_mark_eV": -2.2}, "Sn 5p": {"electrons_per_atom": 0.9, "centre_eV": -5.59, "lower_mark_eV": -7.4, "upper_mark_eV": -2.3}, "V 3d": {"electrons_per_atom": 3.4, "centre_eV": -0.59, "lower_mark_eV": -6.1, "upper_mark_eV": 0.0}, "F 2p": {"electrons_per_atom": 5.6, "centre_eV": -6.0, "lower_mark_eV": -7.7, "upper_mark_eV": -4.6}}, "shares_within_0.3_eV_of_the_valence_band_top_percent": {"V 3d": 92, "F 2p": 7, "Sn 5p": 1, "the rest": 1}, "shares_within_0.3_eV_of_the_conduction_band_bottom_percent": {"Sn 5p": 67, "F 2p": 11, "Sn 5s": 7, "V 3d": 4, "the rest": 10}, "shares_of_the_highest_filled_state_percent": {"V 3d": 91, "F 2p": 7, "Sn 5p": 1}, "shares_of_the_lowest_empty_state_percent": {"Sn 5p": 67, "F 2p": 10, "V 3d": 7, "Sn 5s": 6, "the rest": 10}}, "structure": {"cell": {"a": 9.274, "b": 11.608, "c": 5.293, "beta": 102.8}, "sites": [["Sn", "8f", 0.1512, 0.1218, 0.0961], ["V", "4e", 0, 0.4238, 0.25], ["F", "8f", 0.1083, 0.1507, 0.4618], ["F", "8f", 0.1252, 0.4436, 0.6267], ["F", "8f", 0.1365, 0.3044, 0.097]], "relaxed_in": "r²SCAN+U (U = 1 eV on V)", "starting_structure": "a calculated one from the Alexandria database"}, "ground_state": {"method": "r²SCAN+U", "program": "our DFT code", "energy_above_hull_meV_per_atom": 88, "magnetic_order": "antiferromagnetic"}, "notes_on_the_results": {"notes": ["The remaining notes are on the crystal's structure and ground state.", "The crystal's relaxation moved far from the starting structure."]}, "run_times": {"this_property": ["Our DFT code, r²SCAN+U single point with density of states (18 atoms, 80 k-points, 704-point k-mesh for the density of states, spin-polarised): 2.3 min on 16 vCPUs (AMD EPYC)."]}}